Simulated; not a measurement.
{"formula": "Ba6NiPd2", "space_group": "C2/m", "property": "electric field gradients and quadrupole couplings", "method": {"name": "r²SCAN+rVV10", "program": "our DFT code", "known_error": "In our tests on 74 crystals, 83 quadrupole couplings of various elements lay typically 10% from the measured ones, and within 25% four times in five, though small ones can be far off."}, "notes": ["The gradients are for atoms at rest. Vzz is the tensor's principal value of largest size. A coupling is the size of eQVzz/h, for the isotope's tabulated quadrupole moment Q (Stone, IAEA, INDC(NDS)-0833, 2021). A site's number counts its element's sites in the structure's order.", "The gradient at Pd is what is left of large parts that cancel. In our repeats of gradients over 0.3 × 10²¹ V/m² that passed our other checks, our DFT code's and VASP's sizes differed by over a quarter at 3 of 36 sites of Pd and 12 of 55 of Pt.", "The gradient at Ni is less sure than the known error says. In our repeats of gradients over 0.3 × 10²¹ V/m² that passed our other checks, our DFT code's and VASP's sizes differed by over a quarter at 17 of 48 sites of Ni and 12 of 44 of Ir, against 4% of all others."], "caution": "Some of these results are doubtful; see the notes after them.", "structure": {"cell": {"a": 19.657, "b": 4.54, "c": 9.031, "beta": 102.66}, "sites": [["Ba", "4i", 0.16, 0, 0.0895], ["Ba", "4i", 0.1698, 0, 0.5735], ["Ba", "4i", 0.4967, 0, 0.7675], ["Ni", "2a", 0, 0, 0], ["Pd", "4i", 0.3333, 0, 0.6676]], "relaxed_in": "r²SCAN+rVV10", "starting_structure": "a calculated one from the Alexandria database"}, "values": {"sites": {"Ba1": {"Vzz_1e21_V_per_m2": 1.52, "asymmetry": 0.29, "Vzz_axis": "at 35° to its shortest bond (to Ni)", "isotope": "137Ba", "quadrupole_coupling_size_MHz": 8.68, "highest_NQR_line_MHz": 4.4}, "Ba2": {"Vzz_1e21_V_per_m2": 1.27, "asymmetry": 0.32, "Vzz_axis": "at 55° to its shortest bond (to Pd)", "isotope": "137Ba", "quadrupole_coupling_size_MHz": 7.27, "highest_NQR_line_MHz": 3.69}, "Ba3": {"Vzz_1e21_V_per_m2": 1.72, "asymmetry": 0.35, "Vzz_axis": "at 51° to its shortest bond (to Ni)", "isotope": "137Ba", "quadrupole_coupling_size_MHz": 9.82, "highest_NQR_line_MHz": 5.01}, "Ni": {"Vzz_1e21_V_per_m2": -0.42, "asymmetry": 0.08, "isotope": "61Ni", "quadrupole_coupling_size_MHz": 1.66, "highest_NQR_line_MHz": 0.833}, "Pd": {"Vzz_1e21_V_per_m2": -1.31, "asymmetry": 0.11, "isotope": "105Pd", "quadrupole_coupling_size_MHz": 20.9, "highest_NQR_line_MHz": 6.26}}}, "ground_state": {"method": "r²SCAN+rVV10", "program": "our DFT code", "energy_above_hull_meV_per_atom": 47, "magnetic_order": "none"}, "notes_on_the_results": {"notes": ["At Ni and Pd, a coarser mesh of k-points may change the gradient by up to a quarter, or by 0.04 × 10²¹ V/m² where it is small."]}, "run_times": {"this_property": ["Our DFT code, r²SCAN+rVV10 single point with electric field gradients, 2 runs (9 atoms): 34 s (972 k-points) and 62 s (588 k-points) on 16 vCPUs."]}}